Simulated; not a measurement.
{"material": "amorphous SiO₂/largely crystalline HfO₂ with an oxide layer of 50% Al and 50% Tm", "family": "dipole layers between amorphous silica and largely crystalline hafnia", "design": {"dopant": "Tm", "codopant": "Al", "share": 50}, "added_cations_1e14_per_cm2": {"Al": 3.63, "Tm": 3.63}, "method": "Learned potentials made this structure. NEP89 quenched the two films, and PET-MAD relaxed them, and then, with every mass set to 25 u, melted the middle of the stack at 5000 K, held it at 3200 K for 4.5 ps, cooled it to 1400 K in 9 ps and then to 100 K, and relaxed it. r²SCAN in our DFT code at 500 eV (PAW, Γ point, dipole correction) then relaxed it for up to 12 steps, towards 0.12 eV/Å. Atoms tagged 0 stayed where the potentials put them, and those tagged 2 moved as one body. The undoped stacks' and crystalline oxides' values were calculated beforehand in our DFT code, with the same PAW files. A threshold shift is the vacuum step of a blank, which is the same stack with a layer of HfO₂, less this stack's. The learned potential is poor for open 4f shells, so it melted Lu in place of Tm, and only the DFT relaxation tells the two apart. There Tm is trivalent, with its 4f electrons held in the core, so their levels are left out of the gap.", "check_against_measurements": "This method missed its check: for six elements, differences between mean shifts were 0.32 V off, where 0.25 was allowed and predicting no change gives 0.44. That supports a large change's direction, and not its size. The other quantities are unchecked. Measured with Al alone, in other stacks: +40 mV for each 10¹⁴/cm² (Suarez-Segovia et al., IEEE Electron Device Letters), and +0.12 V for 0.56 nm of its oxide (Zheng et al., IEEE Transactions on Electron Devices, 2022). No measured shift was compared for Tm.", "limits": "There is no silicon channel, gate metal or fixed charge, and the layer was put at the interface by hand. The potentials have no explicit long-range electrostatics. PET-MAD's energies favour large dipoles more than r²SCAN's do, so it probably exaggerates differences between layers. The slab's free faces can set its gap. The melt's height is fixed by an assumed volume for each oxide, which the added thickness mostly repeats.", "note": "This is one small glass. Its step scatters from glass to glass by 0.6 to 1.2 V, depending on the layer, so only the mean of many is a prediction. A state's shares are as our DFT code divides it among the atoms, and another division would give other shares.", "caution": "Some of these results are doubtful; see the notes after them.", "zero_of_the_shifts": "The blank only adds HfO₂ to HfO₂, which should shift nothing, yet its vacuum step lies 0.26 ± 0.05 V from that of the stack with no layer, for an unknown cause. So the zero of these shifts is unsure by about that much, and those from the blank were mostly more negative than the measured ones. This layer's mean shift is negative from the blank and positive from the stack with no layer, so the calculation doesn't show which way it moves a threshold.", "threshold_shift_of_all_cells_V": {"mean": -0.088, "standard_error": 0.086, "cells": 127, "mean_from_the_stack_with_no_layer": 0.173}, "r2SCAN": {"vacuum_step_hafnia_less_silica_eV": -1.855, "slab_gap_eV": 4.029, "highest_filled_state_shares": {"Si": 0.01, "O": 0.95, "Hf": 0.01, "Tm": 0.01, "Al": 0.02}, "lowest_empty_state_shares": {"Si": 0.0, "O": 0.4, "Hf": 0.6, "Tm": 0.0, "Al": 0.0}, "threshold_shift_V": 0.589, "largest_force_left_eV_per_angstrom": 0.063, "dopants": {"Al": {"effective_coordination_number": 4.23, "oxygen_bond_angstrom": 1.79, "share_of_its_oxygens_on_Si": 0.62, "share_of_its_oxygens_on_Hf": 0.46}, "Tm": {"effective_coordination_number": 5.2, "oxygen_bond_angstrom": 2.238, "share_of_its_oxygens_on_Si": 0.42, "share_of_its_oxygens_on_Hf": 0.68}}, "Si_O_Si_bridges": 40, "oxygens_on_one_Si": 16, "O_O_bonds": 0}, "structure_from_the_learned_potentials": {"cell_angstrom": [10.5, 10.5, 29.0], "elements": "Si O Si O O O O O O Si O O Si O O O Si O O O Si O O O Si O O O O O Si O Si Si Si Si Si Si O O O O O Si Si O O O Si O O Si O Si Si O O Si O Si O O O O Si O O O O O Si O O O O Hf O O O O Hf O O Hf O Hf Hf O O O O O Hf O Hf O Hf O Hf Hf Hf O Hf O Hf O Hf O Hf O O Hf O O Hf O Hf O O O O O O Hf Hf Hf Hf O O O O Hf O O O O O O O O O Hf O O Tm Al Tm Tm O O O O Al O Tm O Al O O Al O O O O", "tags": "11010110011110111000000011111010111100011100100100101001100110111001000112222112122212121111211211121212221122211211221112111221122222221111221211111111111111111111", "positions_angstrom": [[10.493, 6.239, 15.48], [5.822, 3.782, 13.962], [9.562, 9.841, 6.683], [10.048, 6.465, 12.067], [8.583, 8.67, 6.075], [9.584, 3.865, 13.136], [6.452, 2.089, 10.604], [3.155, 3.699, 8.238], [9.185, 4.072, 5.978], [2.368, 3.118, 11.354], [4.539, 0.139, 9.771], [2.329, 10.147, 10.764], [7.583, 8.395, 9.896], [2.905, 9.26, 7.971], [3.788, 8.132, 10.122], [8.788, 2.919, 10.821], [3.333, 9.569, 9.564], [1.441, 1.63, 7.674], [7.373, 2.01, 6.158], [2.531, 6.176, 7.688], [7.741, 3.559, 6.609], [5.068, 5.57, 7.968], [2.299, 7.861, 5.748], [6.284, 1.317, 8.429], [10.474, 10.381, 13.223], [1.568, 2.775, 9.975], [9.163, 8.222, 10.189], [7.95, 2.159, 13.493], [9.959, 0.105, 14.742], [8.574, 0.166, 7.7], [6.055, 0.676, 9.873], [7.752, 3.458, 8.265], [2.742, 7.084, 10.824], [7.441, 3.285, 9.948], [6.615, 5.934, 11.602], [2.666, 0.233, 12.256], [7.122, 0.737, 7.173], [2.515, 6.272, 6.07], [0.587, 4.054, 7.694], [2.318, 1.788, 12.279], [8.996, 5.933, 15.005], [3.2, 5.696, 10.051], [2.121, 0.061, 5.77], [1.067, 1.28, 6.105], [4.842, 9.723, 14.227], [4.037, 5.784, 5.594], [10.129, 0.573, 5.771], [1.22, 7.625, 10.483], [3.575, 5.255, 8.522], [0.416, 9.106, 7.195], [7.516, 5.858, 12.939], [7.108, 8.424, 6.774], [6.197, 10.465, 14.631], [5.492, 5.781, 6.408], [1.964, 9.177, 6.645], [7.028, 9.91, 10.222], [10.08, 1.181, 12.317], [1.657, 3.068, 8.41], [7.347, 8.009, 8.334], [9.097, 2.468, 12.375], [6.782, 7.348, 10.842], [6.373, 9.893, 6.615], [2.822, 7.136, 12.432], [1.564, 4.314, 12.001], [10.306, 7.826, 11.288], [0.985, 2.749, 5.396], [1.237, 5.369, 5.522], [4.11, 10.346, 12.879], [6.233, 7.219, 6.142], [6.572, 4.59, 6.081], [0.334, 4.105, 6.093], [1.611, 10.259, 13.46], [5.846, 1.914, 18.037], [2.321, 8.109, 21.784], [0.558, 3.176, 23.599], [4.07, 6.996, 22.07], [5.816, 5.589, 21.585], [0.593, 1.013, 19.8], [4.212, 3.865, 16.423], [7.574, 0.369, 23.536], [5.765, 0.444, 19.455], [4.066, 3.18, 23.597], [0.565, 0.367, 23.541], [4.064, 1.745, 22.072], [7.869, 2.999, 16.046], [0.57, 6.993, 22.077], [9.156, 5.41, 19.423], [7.562, 3.178, 23.595], [3.959, 3.39, 11.35], [7.602, 6.841, 19.985], [1.692, 9.492, 17.708], [1.674, 2.547, 15.448], [9.312, 4.328, 23.172], [9.715, 8.961, 18.736], [5.786, 5.911, 19.473], [2.308, 0.332, 21.587], [9.241, 0.287, 19.373], [2.483, 6.985, 17.99], [7.855, 2.814, 18.059], [2.312, 4.328, 23.172], [2.424, 0.221, 19.218], [5.814, 2.86, 21.777], [0.559, 7.682, 17.829], [4.063, 5.619, 23.538], [0.56, 1.742, 22.07], [4.076, 8.428, 23.599], [7.753, 8.123, 18.05], [0.564, 6.409, 19.748], [5.815, 4.329, 23.166], [7.57, 8.428, 23.597], [5.821, 8.112, 21.775], [7.77, 4.192, 14.386], [5.855, 7.283, 17.959], [9.313, 5.588, 21.591], [2.521, 5.577, 19.407], [3.567, 4.82, 14.039], [9.323, 9.581, 23.168], [9.324, 8.11, 21.783], [2.269, 4.092, 18.063], [4.361, 4.43, 19.433], [9.532, 3.616, 18.813], [0.575, 8.425, 23.604], [5.244, 8.133, 13.88], [3.985, 2.902, 18.166], [2.165, 4.334, 15.853], [7.565, 1.744, 22.066], [5.823, 9.578, 23.167], [7.728, 8.76, 16.21], [7.166, 4.579, 18.837], [5.818, 0.336, 21.585], [7.561, 5.621, 23.544], [7.57, 6.995, 22.071], [4.067, 0.369, 23.54], [2.311, 2.856, 21.787], [9.319, 0.335, 21.58], [2.306, 5.584, 21.589], [6.575, 5.609, 15.532], [2.726, 1.374, 17.652], [4.032, 6.858, 20.025], [4.286, 9.718, 18.836], [0.564, 5.617, 23.549], [2.322, 9.578, 23.172], [7.64, 1.632, 19.936], [9.312, 2.863, 21.778], [1.805, 0.448, 15.801], [3.987, 6.742, 13.654], [7.986, 0.783, 15.373], [7.29, 7.35, 14.656], [3.712, 9.74, 15.469], [8.76, 1.0, 17.562], [0.27, 7.799, 15.845], [5.107, 5.821, 12.266], [0.31, 5.113, 12.79], [7.288, 9.674, 19.242], [3.993, 8.188, 17.119], [4.014, 6.597, 15.529], [4.976, 4.94, 15.289], [10.125, 9.034, 12.408], [0.994, 5.533, 14.382], [4.6, 4.15, 12.737], [0.625, 5.463, 16.766], [3.976, 1.585, 19.944], [9.14, 6.649, 17.859], [6.86, 4.694, 10.556]]}, "structure_after_r2SCAN": {"cell_angstrom": [10.5, 10.5, 29.0], "elements": "Si O Si O O O O O O Si O O Si O O O Si O O O Si O O O Si O O O O O Si O Si Si Si Si Si Si O O O O O Si Si O O O Si O O Si O Si Si O O Si O Si O O O O Si O O O O O Si O O O O Hf O O O O Hf O O Hf O Hf Hf O O O O O Hf O Hf O Hf O Hf Hf Hf O Hf O Hf O Hf O Hf O O Hf O O Hf O Hf O O O O O O Hf Hf Hf Hf O O O O Hf O O O O O O O O O Hf O O Tm Al Tm Tm O O O O Al O Tm O Al O O Al O O O O", "tags": "11010110011110111000000011111010111100011100100100101001100110111001000112222112122212121111211211121212221122211211221112111221122222221111221211111111111111111111", "positions_angstrom": [[10.5, 6.042, 15.241], [5.855, 3.618, 13.675], [9.562, 9.841, 6.683], [10.016, 6.286, 11.79], [8.583, 8.67, 6.075], [9.628, 3.674, 12.939], [6.44, 2.071, 10.615], [3.155, 3.699, 8.238], [9.185, 4.072, 5.978], [2.392, 3.037, 11.248], [4.536, 0.139, 9.745], [2.285, 10.164, 10.655], [7.589, 8.404, 9.876], [2.905, 9.26, 7.971], [3.803, 8.146, 10.112], [8.819, 2.777, 10.66], [3.337, 9.57, 9.526], [1.441, 1.63, 7.674], [7.373, 2.01, 6.158], [2.531, 6.176, 7.688], [7.741, 3.559, 6.609], [5.068, 5.57, 7.968], [2.299, 7.861, 5.748], [6.284, 1.317, 8.429], [10.509, 10.218, 13.059], [1.518, 2.662, 9.939], [9.175, 8.243, 10.11], [7.996, 1.942, 13.279], [10.014, -0.04, 14.575], [8.574, 0.166, 7.7], [6.047, 0.668, 9.873], [7.752, 3.458, 8.265], [2.742, 7.088, 10.764], [7.443, 3.218, 9.888], [6.627, 5.876, 11.47], [2.693, 0.199, 12.138], [7.122, 0.737, 7.173], [2.515, 6.272, 6.07], [0.587, 4.054, 7.694], [2.392, 1.76, 12.253], [9.005, 5.73, 14.783], [3.22, 5.699, 10.037], [2.121, 0.061, 5.77], [1.067, 1.28, 6.105], [4.837, 9.584, 14.024], [4.037, 5.784, 5.594], [10.129, 0.573, 5.771], [1.232, 7.608, 10.377], [3.575, 5.255, 8.522], [0.416, 9.106, 7.195], [7.538, 5.723, 12.78], [7.108, 8.424, 6.774], [6.157, 10.356, 14.458], [5.492, 5.781, 6.408], [1.964, 9.177, 6.645], [7.023, 9.904, 10.225], [10.127, 0.982, 12.102], [1.657, 3.068, 8.41], [7.347, 8.009, 8.334], [9.146, 2.276, 12.184], [6.811, 7.33, 10.809], [6.373, 9.893, 6.615], [2.789, 7.113, 12.368], [1.631, 4.28, 11.839], [10.303, 7.714, 11.154], [0.985, 2.749, 5.396], [1.237, 5.369, 5.522], [4.141, 10.254, 12.689], [6.233, 7.219, 6.142], [6.572, 4.59, 6.081], [0.334, 4.105, 6.093], [1.643, 10.145, 13.293], [5.861, 1.676, 17.71], [2.327, 7.864, 21.454], [0.564, 2.931, 23.27], [4.076, 6.75, 21.741], [5.822, 5.344, 21.256], [0.608, 0.803, 19.504], [4.208, 3.61, 16.102], [7.58, 0.124, 23.206], [5.779, 0.228, 19.138], [4.072, 2.935, 23.268], [0.571, 0.122, 23.212], [4.07, 1.5, 21.743], [7.878, 2.79, 15.79], [0.576, 6.748, 21.748], [9.161, 5.189, 19.099], [7.568, 2.934, 23.266], [3.973, 3.297, 11.099], [7.607, 6.625, 19.667], [1.727, 9.247, 17.463], [1.607, 2.347, 15.204], [9.318, 4.083, 22.843], [9.73, 8.747, 18.45], [5.797, 5.701, 19.141], [2.314, 0.087, 21.258], [9.264, 0.067, 19.072], [2.496, 6.73, 17.672], [7.867, 2.605, 17.786], [2.318, 4.082, 22.843], [2.444, 0.002, 18.934], [5.82, 2.615, 21.448], [0.573, 7.456, 17.56], [4.069, 5.374, 23.209], [0.566, 1.497, 21.741], [4.082, 8.183, 23.27], [7.772, 7.93, 17.776], [0.573, 6.189, 19.438], [5.821, 4.084, 22.837], [7.576, 8.183, 23.267], [5.827, 7.867, 21.446], [7.791, 3.993, 14.162], [5.879, 7.098, 17.655], [9.319, 5.343, 21.262], [2.534, 5.333, 19.079], [3.578, 4.648, 13.8], [9.329, 9.336, 22.839], [9.33, 7.865, 21.454], [2.275, 3.842, 17.756], [4.386, 4.213, 19.07], [9.55, 3.396, 18.519], [0.581, 8.18, 23.275], [5.266, 8.015, 13.674], [3.998, 2.663, 17.836], [2.151, 4.109, 15.571], [7.571, 1.499, 21.737], [5.829, 9.332, 22.838], [7.757, 8.628, 15.957], [7.186, 4.369, 18.526], [5.824, 0.091, 21.256], [7.567, 5.376, 23.215], [7.576, 6.75, 21.742], [4.073, 0.124, 23.211], [2.317, 2.611, 21.458], [9.325, 0.09, 21.251], [2.312, 5.339, 21.26], [6.599, 5.36, 15.326], [2.717, 1.146, 17.368], [4.039, 6.626, 19.699], [4.3, 9.501, 18.554], [0.57, 5.372, 23.22], [2.328, 9.333, 22.843], [7.642, 1.419, 19.624], [9.318, 2.618, 21.449], [1.75, 0.236, 15.585], [4.012, 6.609, 13.471], [7.995, 0.587, 15.156], [7.268, 7.15, 14.467], [3.692, 9.548, 15.238], [8.8, 0.797, 17.28], [0.285, 7.605, 15.586], [5.111, 5.745, 12.11], [0.289, 4.972, 12.566], [7.308, 9.469, 18.964], [3.99, 7.998, 16.866], [4.118, 6.409, 15.3], [4.994, 4.728, 15.031], [10.133, 8.816, 12.378], [0.999, 5.361, 14.146], [4.632, 4.035, 12.486], [0.622, 5.265, 16.528], [3.992, 1.37, 19.63], [9.138, 6.446, 17.552], [6.868, 4.64, 10.446]]}, "notes_on_the_results": {"known_limit": "Where our DFT code holds a lanthanide's 4f shell in the core, it uses pslibrary's PAW files with an added f projector. That projector was set by agreement with VASP, so a repeat in VASP isn't wholly independent. "}, "run_times": ["melt and quench of 2 cells with the learned potential PET-MAD, 64 runs (164 atoms): 3,037 to 5,929 s each on 4 vCPUs (AMD EPYC, Intel Xeon).", "r²SCAN relaxation in our DFT code, 127 runs (164 atoms): 94 to 840 s each on 16 vCPUs (AMD EPYC, Intel Xeon).", "HSE06 single point in our DFT code, 4 runs (164 atoms): 530 to 1,198 s each on 16 vCPUs (AMD EPYC, Intel Xeon)."]}